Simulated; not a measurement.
{"material": "amorphous Ti₅₈Nb₁₉Al₁₄La₉ oxide", "family": "amorphous high-κ oxides", "design": {"base": "Ti", "second": "Nb", "second_percent": 19, "third": "Al", "third_percent": 14, "fourth": "La", "fourth_percent": 9, "nitrogen": 0}, "nominal_atomic_percent": {"Al": 4.7, "La": 3.02, "Nb": 6.38, "O": 66.44, "Ti": 19.46}, "method": "One cell of this glass, which learned potentials quenched from the melt and DFT then relaxed. One cell's values scatter about the glass's. Springs kept the hot anions from pairing. So fast a quench leaves more disorder than a real glass has, and the composition may really crystallise or unmix. VASP then calculated the cells in r²SCAN+rVV10 at one k-point, without spin. A cell counts as relaxed if no force is over 0.15 eV/Å. A learned potential proposes how the ions follow a strain or a field, and directions in which it slides are pinned. That can leave one cell's modulus a fifth too high. The moduli are Voigt's averages, an upper bound. Neighbours are counted within 1.32 times the cation's usual distance to its three nearest anions, and their means are over the cations. The mean bond length averages each kind of bond's median. The formation energy is from the elements' crystals and molecules, whose runs had their own cutoff and k-meshes, with no correction. The electrons' responses are plain r²SCAN's. The spectrum is of independent electrons on a finer mesh, with the empty bands raised by HSE06's shift. Tauc's line is fitted where α is 30,000 to 200,000 per cm, and no gap is given where it ends well below the cells' lowest transitions. The index is at 633 nm, from ε∞ in a finite field, with that spectrum's dispersion.", "check_against_measurements": {"summary": "Against measurements on dense films and bulk glasses of oxides and oxynitrides, this method's mean error, and its root-mean-square error in a change, were: density 1% low and 5% (45 cases); Young's modulus 18% low and 21% (29 cases); index 1% high and 3% (34 cases); dielectric constant κ 3% low and 37% (76 cases); Tauc gap 13% low and 23% (31 cases, and 1 with no value). Over amorphous materials of all sorts, they were 1% high and 2% for 50 bond lengths, and 1% high and 13% for 53 coordination numbers. No formation energy or thermal conductivity was compared.", "properties": {"density": {"bar": "met", "least_change_taken_as_resolved": "12%"}, "Young's modulus": {"bar": "missed, with an error in a change of 21% (23% among films), against a bar of 11% and 64% for predicting no change", "least_change_taken_as_resolved": "26%"}, "refractive index": {"bar": "missed, with an error in a change of 4.1% among films, against a bar of 3.5% and 19% for predicting no change", "least_change_taken_as_resolved": "7%"}, "dielectric constant κ": {"bar": "missed, with an error in a change of 37% (45% among films), against a bar of 15% and 90% for predicting no change", "least_change_taken_as_resolved": "57%"}, "Tauc gap": {"bar": "missed, with an error in a change of 23%, against a bar of 9% and 39% for predicting no change", "least_change_taken_as_resolved": "26%"}, "mean bond length": {"bar": "missed, with an error in a change of 2.7% among films, against a bar of 2% and 22% for predicting no change", "least_change_taken_as_resolved": "4%"}, "mean coordination number": {"bar": "missed, with an error in a change of 13% (15% among films), against a bar of 10% and 69% for predicting no change", "least_change_taken_as_resolved": "17%"}}}, "atoms_in_the_cell": {"Al": 5, "La": 3, "Nb": 6, "O": 65, "Ti": 19}, "density_g_per_cm3": 4.388, "youngs_modulus_gpa": 123.783, "mean_coordination": 5.97, "mean_bond_length_angstrom": 2.023, "formation_energy_ev_per_atom": -3.249, "static_dielectric_constant": 25.831, "refractive_index": 2.279, "tauc_gap_ev": 4.135, "bulk_modulus_gpa": 109.699, "shear_modulus_gpa": 47.176, "electronic_dielectric_constant": 4.926, "hse06_gap_between_levels_at_gamma_ev": 4.265, "failures": [], "structure_from_the_learned_potential": {"cubic_cell_side_angstrom": 10.498, "positions_angstrom": {"Al": [[3.83, 1.975, 6.037], [5.086, 8.62, 3.496], [4.714, 7.223, 6.259], [1.151, 10.491, 1.758], [4.506, 4.318, 7.456]], "La": [[10.178, 5.311, 3.601], [9.772, 5.26, 9.932], [7.165, 1.33, 7.274]], "Nb": [[2.913, 1.787, 9.299], [0.663, 0.333, 6.497], [7.151, 0.237, 0.177], [2.001, 7.984, 4.355], [6.452, 3.842, 9.8], [9.605, 7.817, 6.543]], "O": [[9.411, 9.414, 2.631], [1.022, 3.215, 3.476], [3.406, 2.077, 4.205], [3.278, 0.076, 8.723], [4.73, 0.149, 2.961], [2.478, 0.725, 5.933], [6.68, 5.006, 2.999], [3.87, 2.465, 7.815], [1.447, 6.261, 10.178], [3.954, 3.754, 5.793], [1.239, 1.223, 0.104], [8.786, 9.496, 6.378], [0.351, 4.719, 7.683], [8.948, 0.236, 10.214], [5.523, 3.89, 1.132], [9.511, 1.113, 7.498], [2.201, 3.56, 10.149], [7.959, 3.972, 0.7], [0.334, 6.764, 5.431], [1.501, 9.04, 0.771], [6.19, 3.51, 7.557], [7.929, 1.08, 4.649], [0.548, 9.835, 8.475], [7.538, 5.135, 8.967], [8.636, 7.776, 4.655], [8.51, 3.538, 6.752], [1.565, 9.712, 3.424], [5.844, 7.218, 2.464], [8.365, 6.709, 7.262], [6.116, 10.253, 9.113], [9.789, 7.779, 10.365], [7.705, 5.446, 5.153], [6.763, 9.544, 3.773], [9.784, 2.858, 9.274], [2.851, 8.07, 9.324], [1.627, 4.752, 5.263], [0.218, 4.257, 1.358], [5.375, 1.087, 5.683], [2.973, 6.986, 5.797], [1.247, 6.938, 3.076], [10.22, 0.285, 4.719], [8.572, 6.699, 2.299], [1.281, 1.771, 8.037], [8.759, 3.249, 3.372], [7.259, 8.994, 0.874], [3.941, 5.346, 3.59], [7.026, 1.34, 1.695], [5.69, 2.573, 3.291], [3.051, 3.508, 2.13], [2.947, 5.324, 7.894], [6.959, 2.064, 9.569], [4.912, 8.378, 7.533], [5.496, 5.743, 6.856], [5.741, 7.484, 4.852], [4.547, 8.948, 0.424], [0.03, 1.351, 2.243], [3.473, 8.029, 2.738], [0.298, 2.349, 5.713], [0.514, 7.263, 7.875], [2.594, 1.009, 2.15], [3.864, 6.149, 0.735], [4.72, 4.535, 9.301], [0.992, 9.041, 5.91], [4.216, 1.711, 0.219], [3.748, 9.196, 4.762]], "Ti": [[10.322, 1.126, 9.327], [4.22, 2.071, 2.038], [1.549, 5.838, 6.756], [6.206, 0.939, 4.018], [0.993, 8.285, 9.446], [5.015, 5.574, 2.177], [7.284, 5.068, 6.936], [10.142, 3.071, 7.311], [2.886, 5.235, 9.834], [8.588, 9.674, 4.32], [8.842, 8.219, 1.37], [3.166, 7.977, 0.897], [10.041, 2.015, 3.936], [7.175, 6.678, 3.905], [3.049, 0.23, 3.967], [4.448, 9.205, 9.003], [1.274, 2.87, 1.557], [7.231, 3.377, 2.256], [2.914, 3.955, 4.215]]}}, "structure_relaxed_by_dft": {"cubic_cell_side_angstrom": 10.499, "positions_angstrom": {"Al": [[3.816, 1.972, 6.047], [5.089, 8.592, 3.511], [4.714, 7.204, 6.258], [1.199, 0.02, 1.725], [4.504, 4.311, 7.468]], "La": [[10.201, 5.309, 3.608], [9.76, 5.253, 9.944], [7.157, 1.288, 7.264]], "Nb": [[2.896, 1.784, 9.292], [0.662, 0.334, 6.505], [7.115, 0.218, 0.173], [1.99, 8.024, 4.378], [6.451, 3.811, 9.794], [9.593, 7.824, 6.556]], "O": [[9.364, 9.417, 2.649], [1.036, 3.204, 3.479], [3.378, 2.073, 4.235], [3.287, 0.07, 8.724], [4.734, 0.205, 2.927], [2.462, 0.709, 5.965], [6.686, 5.006, 2.982], [3.853, 2.473, 7.812], [1.446, 6.265, 10.158], [3.967, 3.757, 5.797], [1.239, 1.218, 0.102], [8.747, 9.496, 6.388], [0.37, 4.71, 7.697], [8.928, 0.241, 10.234], [5.517, 3.854, 1.143], [9.515, 1.118, 7.507], [2.231, 3.557, 10.159], [7.939, 3.965, 0.691], [0.292, 6.718, 5.47], [1.534, 9.059, 0.757], [6.186, 3.502, 7.568], [7.915, 1.083, 4.648], [0.543, 9.826, 8.454], [7.512, 5.139, 8.98], [8.631, 7.789, 4.663], [8.514, 3.553, 6.786], [1.581, 9.745, 3.399], [5.86, 7.214, 2.45], [8.384, 6.692, 7.286], [6.119, 10.237, 9.095], [9.814, 7.794, 10.356], [7.692, 5.445, 5.163], [6.722, 9.55, 3.803], [9.789, 2.86, 9.285], [2.886, 8.051, 9.332], [1.647, 4.768, 5.249], [0.229, 4.261, 1.359], [5.357, 1.085, 5.701], [2.976, 7.001, 5.791], [1.217, 6.998, 3.092], [10.2, 0.289, 4.74], [8.595, 6.701, 2.296], [1.272, 1.766, 8.05], [8.769, 3.242, 3.368], [7.264, 8.979, 0.867], [3.953, 5.363, 3.593], [6.954, 1.366, 1.669], [5.701, 2.602, 3.332], [3.084, 3.505, 2.132], [2.951, 5.317, 7.893], [6.966, 2.032, 9.55], [4.909, 8.399, 7.493], [5.492, 5.746, 6.896], [5.724, 7.452, 4.843], [4.567, 8.998, 0.424], [0.042, 1.341, 2.245], [3.486, 8.03, 2.736], [0.31, 2.359, 5.722], [0.542, 7.274, 7.866], [2.618, 1.049, 2.131], [3.872, 6.168, 0.726], [4.717, 4.522, 9.317], [0.951, 9.017, 5.867], [4.243, 1.711, 0.188], [3.759, 9.23, 4.746]], "Ti": [[10.298, 1.122, 9.34], [4.29, 2.081, 1.991], [1.539, 5.842, 6.757], [6.187, 0.947, 4.035], [1.008, 8.263, 9.441], [5.014, 5.569, 2.168], [7.286, 5.061, 6.958], [10.148, 3.07, 7.319], [2.902, 5.241, 9.831], [8.565, 9.671, 4.329], [8.853, 8.224, 1.368], [3.201, 8.008, 0.902], [10.054, 2.004, 3.932], [7.18, 6.654, 3.897], [3.063, 0.258, 3.927], [4.452, 9.192, 8.989], [1.301, 2.878, 1.566], [7.236, 3.361, 2.266], [2.934, 3.962, 4.218]]}}, "run_times": ["melt and quench on the learned potential PET-MAD-S 1.6 (with VASP's single points, to correct its pressure), 6 runs (98 to 102 atoms): 5,882 to 6,219 s each on 4 vCPUs (AMD EPYC).", "r²SCAN+rVV10 relaxation in VASP, 6 runs (98 to 102 atoms): 593 to 1,636 s each on 16 vCPUs (AMD EPYC, Intel Xeon).", "r²SCAN response to a field in VASP, 4 runs (98 to 102 atoms): 2,596 to 3,849 s each on 16 vCPUs (AMD EPYC).", "r²SCAN+rVV10 force constants in VASP, 4 runs (98 to 102 atoms): 612 to 1,543 s each on 16 vCPUs (AMD EPYC, Intel Xeon).", "r²SCAN+rVV10 elastic constants in VASP, 6 runs (98 to 102 atoms): 1,511 to 2,052 s each on 16 vCPUs (AMD EPYC).", "HSE06 levels in VASP, 4 runs (98 to 102 atoms): 196 to 506 s each on 16 vCPUs (AMD EPYC, Intel Xeon).", "r²SCAN optical spectrum in VASP, 4 runs (98 to 102 atoms): 778 to 1,117 s each on 16 vCPUs (AMD EPYC)."]}